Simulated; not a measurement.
{"property": "capture of carriers at a defect's level", "host": "wurtzite AlN", "formula": "AlN", "space_group": "P6_3mc", "defect": "Be on a site of Al next to a vacancy of N", "symbol": "Be_Al–v_N", "level": "(+1/0)", "series": ["Capture at the levels of Be_Al–v_N in wurtzite AlN", "Capture at the (+1/0) level of Be_Al in wurtzite AlN, alone and with a neighbouring defect", "Capture at the (+1/0) level of v_N in wurtzite AlN, alone and with a neighbouring defect"], "method": "Every value is calculated by DFT, and not measured, in our plane-wave PAW DFT code. Each is under its method's name: the screened hybrid HSE06; DD-r²SCAN, which is r²SCAN with a share of 1/ε∞ = 0.236 of unscreened exact exchange; the middle-range hybrid HISS; or plain r²SCAN, whose gap is too narrow. The cell has 160 sites, on r²SCAN's lattice, with one mean-value k-point and smooth cutoffs centred on 480 eV (HSE06 and HISS) and 510 eV (DD-r²SCAN and r²SCAN). Each charge's start came from a search of many sites, shapes and spins in r²SCAN and HSE06, on an earlier build. HSE06 relaxed those starts. To find two states that a downhill path joins, one charge's structure is then given the other charge and relaxed. Each method relaxed both states at those spins, and followed each along the line through the minima, with closed shells kept unpolarised. Lower electronic states were searched for at both minima's structures, and not at the other points. The points take a looser SCF tolerance than the default, which moved a test's energy by under 0.2 meV. Where the carrier leaves its orbital on the defect, the difference of the two curves is extended as a straight line. Levels have Kumagai and Oba's correction (Phys. Rev. B 89, 195205), and count from that method's own band edges. The ions beyond the cell are added, as a second vibration that a point charge displaces, to the relaxation energies, Huang–Rhys factors, light, barriers and cross-sections. Cross-sections follow Alkauskas, Yan and Van de Walle (Phys. Rev. B 90, 075202), on each method's anharmonic curves. All take HSE06's electron–phonon coupling with the bands within 26 meV of the edge, uncorrected for the cell's charge, and a point charge's Sommerfeld factor at HSE06's harmonic mean mass. That analysis is by our own code. There is no spin–orbit coupling, dispersion term, vibrational entropy or narrowing of the gap by vibrations.", "lab_check": {"result": "This kind missed most of the marks that were set before it was compared with measurements. Only its levels passed. The figures are HSE06's, mostly for Si, Ge and GaN, and no gate oxide or silicon nitride was checked.", "levels": "Passed in HSE06 and DD-r²SCAN, and missed in the other two. 55 of 57 were found, and missed by 0.13 eV on average (10% of the gap), and by up to 0.67. DD-r²SCAN's missed by 0.13, HISS's by 0.18 and r²SCAN's by 0.28. Differences within a host missed by 0.14 eV, which is 90% of their mean size, though those over 0.2 eV had the right sign in 93% of pairs. The only three in oxides (Ga₂O₃ and ZnO) were all about 0.4 eV too shallow (34 to 71% of their depth). HSE06's gaps of GaN and AlN are 8% too narrow, and the other hybrids' 5 to 16% too wide. Oxides' gaps may be further off.", "relaxation_energies": "Missed. 20 were too large by 0.17 eV on average (53% of the measured mean), as an offset and not a factor, and the other hybrids' were larger still. In GaN about 0.07 eV of that comes from how the measured ones are defined. Changes within a host were good to 28%, and those over 0.1 eV had the right sign in 96% of pairs. Ten phonon energies were 37% too low, largely as they leave out the ions beyond the cell.", "light": "Missed. All 16 energies were too low, by 0.45 eV on average (17%; DD-r²SCAN's missed by 12% and HISS's by 11%) and by up to 1.3 in ZnO, though changes over 0.2 eV within a host all had the right sign. Ten widths in GaN were within 11% on average, but their order was unreliable.", "cross_sections": "Missed badly. 30 of 44 got a value. The 16 that release under three times their relaxation energy were off by a median factor of 10, and by up to 10⁵. The other 14 were off by a median factor of about 6,000, and by up to 10¹⁰ or more, nearly all too low, as were all 7 at attractive centres.", "barriers": "Missed. The cross-sections' own had a value for only 11, which missed by 0.02 eV on average, or as much as their size. Of the 16 classical barriers on the curves, 8 were under 0.1 eV, and the rest were 0.12 to 2.3 eV. So a high barrier or a small cross-section here doesn't show that the real capture is slow."}, "known_error": "A random sample, of 69 levels of 25 defects, was repeated in HSE06 in a cell about twice as large, at one k-point. In gaps over 2 eV the levels moved by 0.3% of the gap on average, the relaxation energies by 1.5% of their mean and the barriers by 5% of theirs. In narrower gaps those were 1.3%, 7% and 27%, the last mostly in a few cases. Cross-sections typically moved under twofold, but at worst by over 10⁵ (in Ge). By the later, fuller set of those repeats, about one in nine distances between the minima, and one in seven Huang–Rhys factors, moved by 10% or more. Searching 26 crossings in all coordinates changed their barriers by about 20% of their mean, and lowered 5 by over 0.1 eV. In a small cell, VASP's HSE06 repeated 172 sums of the two relaxation energies to 0.3% of their mean in the wider gaps, and to 0.5% in the narrower. In one more it ended in another electronic state, and was 55% higher. A barrier that rests on an extended curve is rough. Searching 61 defects again, with three times the random moves, found a lower state at 7 of their 183 stable charges (4%).", "definitions": "Q is the mass-weighted distance along the straight line from the higher charge's minimum (x = 0) to the lower's (x = 1). A charge's relaxation energy is its energy at the other's structure above its own minimum. Its phonon energy is from the cell's curvature along Q about that minimum, and its Huang–Rhys factor counts the phonons in its relaxation. A barrier on the curves is the least classical energy at which the two states meet, with the carrier at its band's edge. Tunnelling or a crossing off the line can make a real activation energy far lower, and a repulsive centre's field adds to it. Marcus's is (released − λ)²/4λ, for the mean relaxation energy λ, where the two are within twofold. A capture is inverted if it releases more than the final charge's relaxation energy. Light's energies are vertical ones, between the level and that band's edge. They're given where they lie in the gap and both charges keep the carrier on the defect, and don't show that it glows. A width is at half height, for a Gaussian. It takes one vibration along the line for all those in the cell, and so is narrower than they would give wherever soft and stiff ones both take part. A cross-section is for direct capture by many phonons alone, into one final structure, and is the coefficient over √(3kT/m), with the density-of-states mass. It leaves out capture through excited or hydrogen-like states, other vibrations, Auger capture and light, so a real one can be far larger. The carrier is taken to be in its band, though many oxides trap holes by themselves. A host's atom between the sites, with an empty site beside it, has sometimes just swung aside by about 1 Å, with its bonds whole. A small v is a vacancy.", "band_gap_eV": {"HSE06": 5.59, "DD-r²SCAN": 6.65, "HISS": 6.62, "r²SCAN": 4.91}, "level_above_valence_band_eV": {"HSE06": 1.75, "DD-r²SCAN": 2.35, "HISS": 2.3, "r²SCAN": 1.24}, "distance_between_the_minima_u½Å": {"HSE06": 2.34, "DD-r²SCAN": 2.35, "HISS": 2.41, "r²SCAN": 2.23}, "longest_move_of_an_atom_Å": {"HSE06": 0.33, "DD-r²SCAN": 0.34, "HISS": 0.35, "r²SCAN": 0.31}, "part_of_each_relaxation_energy_from_ions_beyond_the_cell_eV": 0.2, "states": [{"charge": 1, "net_spin_μB": 1, "structure_in_HSE06": "One Be lies 0.45 Å from a 4-fold site of Al, with 3 N at 1.70 Å. A 4-fold site of N is empty, 2.34 Å from the Be.", "relaxation_energy_eV": {"HSE06": 1.09, "DD-r²SCAN": 1.15, "HISS": 1.21, "r²SCAN": 1.03}, "phonon_energy_meV": {"HSE06": 35, "DD-r²SCAN": 35, "HISS": 35, "r²SCAN": 36}, "Huang_Rhys_factor": {"HSE06": 28.0, "DD-r²SCAN": 29.0, "HISS": 30.0, "r²SCAN": 25.0}}, {"charge": 0, "net_spin_μB": 0, "structure_in_HSE06": "One Be lies 0.41 Å from a 4-fold site of Al, with 3 N at 1.71 Å. A 4-fold site of N is empty, 2.30 Å from the Be.", "relaxation_energy_eV": {"HSE06": 1.21, "DD-r²SCAN": 1.24, "HISS": 1.29, "r²SCAN": 1.15}, "phonon_energy_meV": {"HSE06": 43, "DD-r²SCAN": 43, "HISS": 43, "r²SCAN": 43}, "Huang_Rhys_factor": {"HSE06": 25.0, "DD-r²SCAN": 26.0, "HISS": 27.0, "r²SCAN": 24.0}}], "electron_capture": {"reaction": "Be_Al–v_N(+1) + e⁻ → Be_Al–v_N(0)", "centre": "attractive", "energy_released_eV": {"HSE06": 3.85, "DD-r²SCAN": 4.3, "HISS": 4.31, "r²SCAN": 3.67}, "Marcus's_barrier_eV": {"HSE06": 1.58, "DD-r²SCAN": 2.03, "HISS": 1.89, "r²SCAN": 1.53}, "emitted_light_eV": {"HSE06": 2.64, "DD-r²SCAN": 3.06, "HISS": 3.03, "r²SCAN": 2.52}, "its_width_at_0_K_eV": {"HSE06": 0.57, "DD-r²SCAN": 0.58, "HISS": 0.59, "r²SCAN": 0.57}, "absorbed_light_that_frees_the_carrier_eV": {"HSE06": 4.94, "DD-r²SCAN": 5.45, "HISS": 5.52, "r²SCAN": 4.7}, "doubts_on_the_cross_section": "In HSE06 the capture releases over three times its relaxation energy, where one vibration gives far too little, and other routes usually take over. An attractive centre often captures much faster through its hydrogen-like states.", "direct_multiphonon_cross_section_at_300_K_cm²": {"HSE06": "under 1e-24", "DD-r²SCAN": "under 1e-24", "HISS": "under 1e-24", "r²SCAN": 3.6e-24}, "in_HSE06": {"coupling_eV_per_u½Å": 0.11, "coupling_taken_at": "Be_Al–v_N(0)", "Sommerfeld_factor_at_300_K": 11.0}}, "hole_capture": {"reaction": "Be_Al–v_N(0) + h⁺ → Be_Al–v_N(+1)", "centre": "neutral", "energy_released_eV": {"HSE06": 1.75, "DD-r²SCAN": 2.35, "HISS": 2.3, "r²SCAN": 1.24}, "barrier_rests_on_an_extended_curve_in": "r²SCAN", "barrier_on_the_curves_eV": {"r²SCAN": 0.01}, "Marcus's_barrier_eV": {"HSE06": 0.08, "DD-r²SCAN": 0.28, "HISS": 0.22, "r²SCAN": 0.0}, "emitted_light_eV": {"HSE06": 0.65, "DD-r²SCAN": 1.2, "HISS": 1.1, "r²SCAN": 0.21}, "its_width_at_0_K_eV": {"DD-r²SCAN": 0.57, "HISS": 0.58}, "absorbed_light_that_frees_the_carrier_eV": {"HSE06": 2.95, "DD-r²SCAN": 3.58, "HISS": 3.59, "r²SCAN": 2.38}, "direct_multiphonon_cross_section_at_300_K_cm²": {"HSE06": 3.3e-17, "DD-r²SCAN": 2.3e-19, "HISS": 9.6e-19, "r²SCAN": 3e-16}, "its_range_among_the_hybrids_in_decades": 2.2, "in_HSE06": {"coupling_eV_per_u½Å": 0.0054, "coupling_taken_at": "Be_Al–v_N(+1)", "Sommerfeld_factor_at_300_K": 1.0, "coefficient_at_300_K_cm³_per_s": 3.1e-10, "cross_section_cm²": {"150 K": 3.1e-17, "450 K": 4e-17}, "its_activation_energy_near_300_K_eV": 0.01}}, "agreement_between_methods": {"the_level_lies": {"in the gap's lower half": "HSE06, DD-r²SCAN, HISS and r²SCAN"}, "the_lower_barrier_on_the_curves_is": {"the hole's": "HSE06, DD-r²SCAN, HISS and r²SCAN"}, "the_electron's_capture_is": {"inverted": "HSE06, DD-r²SCAN, HISS and r²SCAN"}, "the_hole's_capture_is": {"inverted": "HSE06, DD-r²SCAN, HISS and r²SCAN"}, "range_of_λ_among_the_hybrids_as_percent_of_its_mean": 8}, "atoms_in_HSE06": {"orbital_that_takes_the_carrier": "By Löwdin's projections at x = 0.5 and one k-point, which can make like atoms differ, it has 22% on Al2 (mostly p), 22% on Al1 (mostly p) and 17% on Al3 (mostly p), and 3% on the half of the atoms that is furthest from the defect.", "bonds_and_near_distances_that_change_most_Å_from_+1_to_0": ["Al3–Al2 3.449 → 3.013", "Al3–Al1 3.449 → 3.015", "Al2–Al1 3.343 → 3.031", "N6–Al3 1.823 → 1.877", "Al3–N8 1.831 → 1.880", "Al3–N7 1.831 → 1.880", "Al2–N4 1.852 → 1.900", "Al1–N5 1.852 → 1.899", "Al2–N9 1.841 → 1.888"], "shortest_distances_between_a_vacancy's_neighbours_Å": ["Al–Al 3.34 → 3.03 (3.11 in the perfect crystal)", "Al–Al 3.45 → 3.01 (3.07 in the perfect crystal)", "Al–Al 3.45 → 3.02 (3.07 in the perfect crystal)", "Al–Be 3.61 → 3.44 (3.11 in the perfect crystal)", "Al–Be 3.61 → 3.45 (3.11 in the perfect crystal)", "Al–Be 3.72 → 3.44 (3.07 in the perfect crystal)"], "columns": "atom | place at x = 0, in Å from the defect's middle | move to x = 1, in Å | moments at x = 0 and 1, in μB", "nearest_atoms": ["Be1 | 0.96 0.55 0.38 | -0.03 -0.02 -0.01 | 0.04 0.00", "N1 | 0.62 2.06 -0.33 | 0.00 0.01 0.00 | 0.01 0.00", "N2 | 2.09 -0.49 -0.34 | 0.01 0.00 0.00 | 0.01 0.00", "N3 | 0.62 0.35 2.04 | 0.01 0.00 0.01 | 0.01 0.00", "Al1 | -0.98 -2.49 0.25 | -0.02 0.17 -0.07 | 0.21 0.00", "Al2 | -2.65 0.40 0.25 | 0.14 -0.10 -0.07 | 0.21 0.00", "Al3 | -0.96 -0.56 -2.60 | -0.02 -0.01 0.33 | 0.13 0.00", "N4 | -2.50 0.34 2.10 | 0.01 -0.01 -0.02 | 0.03 0.00", "N5 | -0.96 -2.34 2.10 | 0.00 0.01 -0.02 | 0.03 0.00", "N6 | 0.59 0.34 -2.88 | -0.03 -0.02 0.04 | 0.01 0.00", "N7 | -0.96 -2.37 -2.88 | -0.01 0.01 0.02 | 0.03 0.00", "N8 | -2.53 0.35 -2.88 | 0.01 -0.01 0.02 | 0.03 0.00", "N9 | -2.50 2.12 -0.39 | 0.01 -0.02 0.00 | 0.02 0.00"]}, "curves_in_HSE06": {"columns": "x | Q in u½Å | the cell's energy in eV above its own minimum, of Be_Al–v_N(+1) | of Be_Al–v_N(0). Brackets mark a point that the curve leaves out, as one charge's electrons are changing their state there or before it, and a dash one that wasn't obtained.", "points": ["-1.93 | -4.53 | 2.643 | 6.386", "-1.42 | -3.32 | 1.403 | 4.623", "-0.90 | -2.11 | 0.583 | 3.108", "-0.41 | -0.96 | 0.127 | 1.864", "0.00 | 0.00 | 0.000 | 1.008", "0.25 | 0.59 | 0.051 | 0.593", "0.50 | 1.17 | 0.210 | 0.276", "0.75 | 1.76 | 0.488 | 0.072", "1.00 | 2.34 | 0.894 | 0.000", "1.35 | 3.17 | 1.691 | 0.159", "1.67 | 3.92 | (2.605) | 0.622", "1.99 | 4.66 | – | 1.424", "2.31 | 5.40 | – | 2.630"]}, "host_crystal": {"primitive_cell_Å": ["3.1071 0.0000 0.0000", "-1.5536 2.6908 0.0000", "0.0000 0.0000 4.9789"], "supercell_matrix": [[-4, 0, 0], [1, -2, 2], [2, 5, 0]], "nearest_image_Å": 12.4, "means_over_directions_in_r²SCAN": {"optical_permittivity": 4.24, "static_permittivity": 8.23, "mean_longitudinal_optical_phonon_meV": 113}, "masses_of_one_band_and_valley_in_HSE06": {"electron": {"density_of_states": 0.3, "harmonic_mean": 0.3}, "hole": {"density_of_states": 1.6, "harmonic_mean": 0.64}}}, "run_times": ["HSE06 relaxation and search for lower electronic states in our DFT code, 3 runs (159 atoms): 14 to 20 s each on one H100.", "HSE06 in our DFT code: both charges' relaxations, the points of both curves, and the searches for lower electronic states (159 atoms): 135 s on one H100.", "HSE06 relaxation of the perfect supercell, and band edges in the primitive cell, in our DFT code (160 atoms): 16 s on one H200.", "HSE06 electron–phonon couplings with the band edges in our DFT code (159 atoms): 79 s on one H100.", "DD-r²SCAN in our DFT code: both charges' relaxations, the points of both curves, and the searches for lower electronic states (159 atoms): 179 s on one H100.", "DD-r²SCAN relaxation of the perfect supercell, and band edges in the primitive cell, in our DFT code (160 atoms): 17 s on one H200.", "HISS in our DFT code: both charges' relaxations, the points of both curves, and the searches for lower electronic states (159 atoms): 134 s on one H100.", "HISS relaxation of the perfect supercell, and band edges in the primitive cell, in our DFT code (160 atoms): 34 s on one H200.", "r²SCAN in our DFT code: both charges' relaxations, the points of both curves, and the searches for lower electronic states (159 atoms): 420 s on 32 vCPUs (AMD EPYC 9755).", "r²SCAN relaxation of the perfect supercell, and band edges in the primitive cell, in our DFT code (160 atoms): 12 s on one H200."]}